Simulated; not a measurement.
{"formula": "BaMg2Zn6", "space_group": "Immm", "property": "plasma frequency and Fermi velocity", "method": {"name": "r²SCAN", "program": "The DFT code and BoltzTraP2 26.3.1", "known_error": "In our tests on 28 metals, its plasma frequencies missed the measured ones by 13% in the median and were mostly too high, most of all in the magnets Fe and FeSn, at 1.7 and 2.6 times the measured."}, "notes": ["BoltzTraP2 interpolated the bands from 1269 irreducible k-points. The sums over the Fermi surface are at 300 K, without spin–orbit coupling. The plasma frequency is Drude's, unscreened. All electrons are taken to have one mean free path λ, which isn't calculated. Correlations that make electrons heavier are left out."], "values": {"plasma_frequency_eV": 4.95, "rms_fermi_velocity_1e5_m_per_s": 6.95, "resistivity_times_mean_free_path_1e-16_ohm_m2": 15.3, "lowest_plasma_frequency_eV": 4.19, "highest_plasma_frequency_eV": 5.62, "resistivity_times_mean_free_path_along_best_axis_1e-16_ohm_m2": 12.8, "resistivity_times_mean_free_path_along_worst_axis_1e-16_ohm_m2": 20.6}, "structure": {"cell": {"a": 4.485, "b": 7.537, "c": 11.372}, "sites": [["Ba", "2a", 0, 0, 0], ["Mg", "4j", 0.5, 0, 0.3573], ["Zn", "4h", 0, 0.1638, 0.5], ["Zn", "8l", 0, 0.1926, 0.2835]], "relaxed_in": "r²SCAN", "starting_structure": "a calculated one from the Alexandria database"}, "ground_state": {"method": "r²SCAN", "program": "dft", "energy_above_hull_meV_per_atom": 84, "magnetic_order": "none"}, "notes_on_the_results": {"notes": ["The plasma frequency is 5.62 eV along a, 4.94 along c and 4.19 along b, with a root mean square of 4.95. On their own k-mesh, these sums have 0.41 states per eV and atom at the Fermi level.", "The resistivity times λ is 12.8 × 10⁻¹⁶ Ω m² along a, 14.3 along c and 20.6 along b, with a harmonic mean of 15.3."]}, "run_times": {"this_property": ["r²SCAN single point with band energies, 7 runs (9 atoms, 288 k-points): from 9 s (bands at 77 k-points) to 26 s (bands at 1,269 k-points) on 16 vCPUs, summing to 1.9 min.", "BoltzTraP2, band interpolation and Boltzmann transport, 4 runs (9 atoms, 5 bands): from 5 s (77 irreducible k-points) to 13 s (1,269 irreducible k-points) on 4 vCPUs (AMD EPYC), summing to 33 s.", "Together these used 33 vCPU-minutes."]}}